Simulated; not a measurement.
{"formula": "C14H9NOS", "space_group": "P2_1", "property": "refractive index and optical absorption", "method": {"name": "r²SCAN+rVV10 by independent particles, moved to HSE06's gap, without excitons, local fields, phonons or spin–orbit coupling", "program": "dft", "known_error": "In our tests on three crystals of molecules or rare-gas atoms the refractive index was 6 to 9% too high, partly because their relaxed cells are denser than the measured ones."}, "notes": ["Local fields, which are strong in a molecule or a molecular ion, would lower the index most along its bonds, and can halve the birefringence, though they hardly changed a carbonate's.", "The onsets rest on HSE06's gap, which is too narrow in such crystals, and leave out excitons, which lower a real edge and so take back much of that error, or reverse it. In our two tests, that gap lay 0.3 and 0.4 eV above the measured edge of absorption.", "Coordinates of k are in the reciprocal axes of the conventional cell.", "The remaining notes are on the crystal's structure and ground state.", "In a crystal of molecules, the gap in r²SCAN+rVV10 was typically 35 to 45% narrower than by G₀W₀ in our tests."], "values": {"refractive_index_at_long_wavelengths": 1.88, "electronic_permittivity": 3.52, "refractive_index_at_589_nm": 1.95, "refractive_index_at_589_nm_by_polarisation": {"along b": 1.7, "at 47° from a": 1.89, "at 30° from c": 2.23}, "birefringence_at_long_wavelengths": 0.457, "birefringence_at_589_nm": 0.537, "abbe_number": 14, "onset_of_direct_absorption_at_1_per_μm_eV": 3.49, "onset_above_band_gap_eV": 0.05, "onset_of_direct_absorption_at_10_per_μm_eV": 3.55, "direct_absorption_at_589_nm_per_μm": 0, "efficiency_of_an_ideal_solar_cell_0.5_μm_thick_by_direct_absorption_percent": 1.1}, "structure": {"cell": {"a": 7.477, "b": 7.291, "c": 10.582, "beta": 107.21}, "sites": [["C", "2a", 0.015, 0, 0.2234], ["C", "2a", 0.0361, 0.8835, 0.0154], ["C", "2a", 0.066, 0.4098, 0.8967], ["C", "2a", 0.101, 0.52, 0.6847], ["C", "2a", 0.1458, 0.5578, 0.3381], ["C", "2a", 0.1703, 0.6447, 0.4595], ["C", "2a", 0.1982, 0.0655, 0.2531], ["C", "2a", 0.2202, 0.9493, 0.0462], ["C", "2a", 0.2873, 0.5673, 0.2775], ["C", "2a", 0.3015, 0.0417, 0.1652], ["C", "2a", 0.3253, 0.9178, 0.956], ["C", "2a", 0.3328, 0.7447, 0.5186], ["C", "2a", 0.4499, 0.6652, 0.3363], ["C", "2a", 0.4714, 0.7553, 0.4559], ["H", "2a", 0.0241, 0.311, 0.0767], ["H", "2a", 0.0175, 0.4827, 0.2931], ["H", "2a", 0.2087, 0.3605, 0.9189], ["H", "2a", 0.2634, 0.1339, 0.3462], ["H", "2a", 0.2719, 0.4986, 0.1841], ["H", "2a", 0.3488, 0.8147, 0.6117], ["H", "2a", 0.4442, 0.0906, 0.189], ["H", "2a", 0.4048, 0.3377, 0.5016], ["H", "2a", 0.4412, 0.1742, 0.7118], ["O", "2a", 0.2594, 0.4614, 0.711], ["N", "2a", 0.4085, 0.89, 0.8814], ["S", "2a", 0.0125, 0.1365, 0.4665]], "relaxed_in": "r²SCAN+rVV10", "starting_structure": "a measured one from the Crystallography Open Database"}, "ground_state": {"method": "r²SCAN+rVV10", "program": "dft", "energy_above_hull_meV_per_atom": 245, "magnetic_order": "none"}, "notes_on_the_results": {"notes": ["Every transition is moved up by 0.74 eV, which makes the least direct gap 3.49 eV, as in HSE06. The band gap in HSE06 is 3.44 eV, and without phonons nothing is absorbed between the two.", "The transition across r²SCAN+rVV10's least direct gap, at the zone-boundary point k = (0.5, 0, −0.5), is weak: its Kane energy 2|p|²/m is 0.06 eV, as a mean over polarisations. The first transition at that point whose mean Kane energy is 1 eV or more lies 1.19 eV higher. But absorption is strong just above that gap, so the transition across the least direct gap doesn't describe the edge.", "The polarisations' onsets lie close together: their spread, from where one reaches 1 per μm to where all do, is 0.01 eV.", "Up to 10 eV, the mean ε₂, smoothed by 0.1 eV, has peaks of 2.3 at 3.6 eV, 5.0 at 4.8 eV, 5.4 at 6.2 eV and 2.8 at 9.0 eV.", "The remaining notes are on the crystal's structure and ground state.", "Its volume ends 8% smaller and its cell's b ends 7% shorter than in the measured structure from which it began. The calculation leaves out thermal and zero-point expansion."]}, "run_times": {"this_property": ["HSE06 single point with band energies (52 atoms, 18 k-points, bands at 6 k-points): 38 s on 16 vCPUs (AMD EPYC).", "r²SCAN+rVV10 single point with independent-particle optics (52 atoms, 36 k-points, 18-point k-mesh for the optics, 212 bands, k·p interpolation between the k-points): 33 s on 16 vCPUs (AMD EPYC).", "r²SCAN+rVV10 single point with independent-particle optics (52 atoms, 36 k-points, 1 k-point for the optics, 74 empty bands): 33 s on 16 vCPUs (AMD EPYC).", "Together these used 28 vCPU-minutes."]}}